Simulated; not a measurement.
{"formula": "Rh2Ir3Pt2", "space_group": "Cmmm", "property": "Bader charges", "method": {"name": "r²SCAN, with Bader's analysis of the density", "program": "our DFT code", "known_error": "In our tests on over 100 crystals, our DFT code's and VASP's mean charges of an element differed by 0.01 e in the median, and by about 0.3 e at most, in perchlorates, where our DFT code's match a calculation with all the electrons."}, "notes": ["A Bader charge is not an oxidation state: in a salt it's usually smaller, and in an alloy it also counts how the atoms share the space.", "Our own script averages the atoms' charges, and gives any maximum of the density on a bond between two like atoms of a non-metal or metalloid to those atoms.", "Electrons between the atoms, as in an electride, count as an atom's unless the density has a maximum there.", "The values leave out spin–orbit coupling."], "structure": {"cell": {"a": 3.867, "b": 19.635, "c": 2.707}, "sites": [["Rh", "4i", 0, 0.1354, 0], ["Ir", "2a", 0, 0, 0], ["Ir", "4j", 0, 0.432, 0.5], ["Pt", "4j", 0, 0.2948, 0.5]], "relaxed_in": "r²SCAN", "starting_structure": "a calculated one from the Alexandria database"}, "values": {"mean_charges_e": {"Rh": 0.18, "Ir": 0.0, "Pt": -0.18}, "mean_basin_volumes_Å3": {"Rh": 13.4, "Ir": 14.3, "Pt": 16.5}}, "ground_state": {"method": "r²SCAN", "program": "our DFT code", "energy_above_hull_meV_per_atom": 70, "magnetic_order": "none"}, "run_times": {"this_property": ["Our DFT code, r²SCAN single point with Bader charges (7 atoms, 880 k-points): 26 s on 4 vCPUs (AMD EPYC)."]}}